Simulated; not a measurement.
{"formula": "C20H32O6", "space_group": "C2", "property": "spin–orbit splittings at the band edges", "method": {"name": "r²SCAN with spin–orbit coupling", "program": "dft", "known_error": "In our tests on 11 semiconductors with no atom heavier than tellurium, r²SCAN's split-off energies were typically 5% under the measured ones (in Carrier and Wei, arXiv:cond-mat/0403409), while its gaps are usually too narrow, and its spin splittings have had only one test against measurement (Sakano et al., arXiv:1205.3005)."}, "notes": ["The bands, and so the gap, were made self-consistent with spin–orbit coupling, with no atom moved.", "Coordinates of k are in the reciprocal axes of the conventional cell.", "The remaining notes are on the crystal's structure and ground state.", "In a crystal of molecules, the gap in r²SCAN+rVV10 was typically 35 to 45% narrower than by G₀W₀ in our tests."], "structure": {"cell": {"a": 17.351, "b": 5.446, "c": 12.725, "beta": 126.31}, "sites": [["C", "4c", 0.0073, -0.0248, 0.2342], ["C", "4c", 0.0395, 0.8296, 0.1637], ["C", "4c", 0.0578, 0.1888, 0.8514], ["C", "4c", 0.0877, 0.3461, 0.7828], ["C", "4c", 0.0908, 0.0677, 0.3655], ["C", "4c", 0.1008, 1, 0.474], ["C", "4c", 0.1433, 0.2792, 0.6547], ["C", "4c", 0.1593, 0.2407, 0.3679], ["C", "4c", 0.1797, 0.0864, 0.6088], ["C", "4c", 0.1926, 0.2622, 0.0693], ["H", "4c", 0.0224, 0.7528, 0.9266], ["H", "4c", 0.0357, 0.8561, 0.75], ["H", "4c", 0.0186, 0.3104, 0.8742], ["H", "4c", 0.0256, 0.4353, 0.6971], ["H", "4c", 0.0496, 0.8739, 0.4673], ["H", "4c", 0.0776, 0.9449, 0.138], ["H", "4c", 0.0869, 0.68, 0.2251], ["H", "4c", 0.1387, 0.4881, 0.8469], ["H", "4c", 0.1573, 0.4219, 0.4034], ["H", "4c", 0.1467, 0.3857, 0.0785], ["H", "4c", 0.1425, 0.2645, 0.2713], ["H", "4c", 0.2075, 0.9316, 0.6759], ["H", "4c", 0.2333, 0.1765, 0.4317], ["H", "4c", 0.2371, 0.3734, 0.0528], ["H", "4c", 0.2374, 0.1708, 0.6103], ["H", "4c", 0.2393, 0.1613, 0.1603], ["O", "4c", 0.1314, 0.1862, 0.7418], ["O", "4c", 0.137, 0.086, 0.9696], ["O", "4c", 0.126, 0.4904, 0.6178]], "relaxed_in": "r²SCAN+rVV10", "starting_structure": "a measured one from the Crystallography Open Database"}, "values": {"r²SCAN_gap_without_the_coupling_eV": 4.53, "r²SCAN_gap_with_the_coupling_eV": 4.53, "valence_top_at": "near k = (1, 0.14, 0)", "conduction_bottom_at": "zone-boundary point k = (0, 0, 0.5)", "valence_spin_splitting_meV": 0, "conduction_spin_splitting_meV": 0, "conduction_spin_splitting_coefficient_α_eV_Å": "under 0.05"}, "ground_state": {"method": "r²SCAN+rVV10", "program": "dft", "energy_above_hull_meV_per_atom": 169, "magnetic_order": "none"}, "notes_on_the_results": {"notes": ["Without the coupling, neither edge is a threefold level that lies clear of the other bands, so no split-off energy is given.", "Spins at the valence edge: the band's two branches lie within 1 meV of each other. The edge lies 0.160 Å⁻¹ from the zone-boundary point k = (1, 0, 0), where time reversal makes them meet, and 2.6 meV higher than the band there. That is more than the splitting, so the edge has been moved by something else, and no linear coefficient describes it.", "Spins at the conduction edge: the band's two branches lie within 1 meV of each other. Near the zone-boundary point k = (0, 0, 0.5) they have no splitting that is linear in k, or one with a coefficient under 0.05 eV Å.", "The remaining notes are on the crystal's structure and ground state.", "Its volume ends 8% smaller than in the measured structure from which it began. The calculation leaves out thermal and zero-point expansion."]}, "run_times": {"this_property": ["r²SCAN single point, 2 runs (58 atoms): 8 s (24 k-points) and 23 s (108 k-points) on 16 vCPUs (AMD EPYC).", "r²SCAN single point with band energies, 2 runs (58 atoms, 24 k-points): 18 s (bands at 34 k-points) and 28 s (bands at 66 k-points) on 16 vCPUs (AMD EPYC).", "r²SCAN+SOC single point with band energies (58 atoms, 24 k-points, with a search for the band edges over many further k-points): 80 s on 16 vCPUs (AMD EPYC).", "Together these used 42 vCPU-minutes."]}}